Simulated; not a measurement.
{"formula": "MgWO4", "space_group": "P2/c", "property": "point defect", "of": {"defect": "Cl on O's site", "site": ["O", "4g", 0.284, 0.3926, 0.0633]}, "method": {"name": "r²SCAN supercell at one k-point, searched from several starting structures in PBEsol, relaxed in VASP, given its energies by single points in our DFT code, corrected for its size, and set against HSE06's band edges", "program": "VASP 6.6.1 for the supercells' structures, with our DFT code for their energies, our DFT code for the band edges and the permittivity, and pydefect 0.10.1 for the correction", "known_error": "Twenty donors' levels were 0.15 eV from measured ones on average, but the seven deeper than 0.1 eV were 0.4 off and the worst 1.4; formation energies were 0.5 eV off for Schottky and Frenkel pairs, nearly all in halides, and a like calculation of neutral oxygen vacancies was 0.8 eV off. All those tests but the oxygen vacancies' had VASP's energies for the supercells, and not our DFT code's. The cells weren't relaxed again in our DFT code, which would usually change the energies only slightly. A capture's relaxation and emission peak are more sensitive to that."}, "notes": ["Charges from +1 to −1 were calculated, in a supercell of 96 atoms whose images lie 11.0 Å apart. There, at one mean-value k-point, away from Γ, VASP relaxed nine defect structures with PBEsol, and then, with r²SCAN, the best at each charge that the defect held. A relaxation stops, often at its first step in the second functional, once it is predicted to gain under 4 meV more in the first or 8 meV in the second, and that gain is counted. One that runs out of steps may have up to 50 meV left. The size correction (after Kumagai and Oba) uses a static permittivity of 10.9 to 18.2 by axis. Of two sites it is on the one that is lowest at a charge of +1, by 0.16 eV in PBEsol. Its other charges were started only there, and on another site its levels may differ.", "Only the nearest neighbours are listed, so longer bonds may be left out. In such a compound of W, HSE06's gap may be too wide as well as too narrow, and the levels' depths err with it. The edges' error also passes into the formation energies of charged states, and of those with a shallow or localised carrier.", "The remaining notes are on the crystal's structure and ground state.", "In a wide-gap oxide of Ti, V, Nb, Ta, Mo or W, the gap in r²SCAN is typically 0 to 15% below the measured edge of absorption, by our tests."], "caution": "Some of these results are doubtful; see the notes after them.", "structure": {"cell": {"a": 4.685, "b": 5.687, "c": 4.923, "beta": 90.5}, "sites": [["Mg", "2e", 0, 0.1713, 0.25], ["W", "2f", 0.5, 0.6827, 0.25], ["O", "4g", 0.243, 0.1229, 0.5995], ["O", "4g", 0.284, 0.3926, 0.0633]], "relaxed_in": "r²SCAN", "starting_structure": "a measured one from the Crystallography Open Database"}, "values": {"host_band_gap_eV": 4.85, "stable_charges": [1, 0], "further_charges_may_be_stable": true, "transition_levels": [{"charges": "+1/0", "above_valence_band_eV": 3.76, "below_conduction_band_eV": 1.09, "kind": "electron localised at the defect"}], "formation_energy_with_fermi_level_at_valence_band_top_eV": {"+1": -1.61, "0": 2.15}, "formation_energy_with_fermi_level_in_mid_gap_eV": 0.81, "growth_for_these_energies": {"favours_the_defect": "most", "chemical_potentials_from_elements_at_0_K_eV": {"Cl": -1.56, "O": -3.12}, "in_equilibrium_with": ["solid MgCl₂ from the Materials Project", "solid WO₂ from the Materials Project"]}, "unpaired_electrons": {"+1": 0, "0": 1}, "capture_of_a_carrier": {"charge_before": 0, "captures": "hole", "zero_phonon_line_eV": 3.76, "relaxation_energy_eV": 0.83, "mean_phonon_energy_meV": 84, "huang_rhys_factor": 9.9, "classical_barrier_to_nonradiative_capture_eV": 2.57, "emission_peak_if_radiative_eV": 2.93, "emission_width_at_300_K_eV": 0.65}}, "ground_state": {"method": "r²SCAN", "program": "our DFT code", "energy_above_hull_meV_per_atom": 0, "magnetic_order": "none"}, "notes_on_the_results": {"notes": ["Aligned by the mean electrostatic potential, HSE06's valence-band top lies 0.75 eV below r²SCAN's, and its conduction-band bottom 0.42 eV above r²SCAN's, whose gap is 3.67 eV with the supercell's settings. These values leave out spin–orbit coupling, which narrows the ground state's gap by 0.02 eV. Unless it is said below, a deep level stays put while those edges move, so its depth changes by that edge's shift.", "The formation energies and levels are from single points in our DFT code with r²SCAN, at the same k-point, on the structures that VASP relaxed: the perfect cell's and the defect's at charges of +1, 0 and −1, and also as the trapped electron distorts it. The elements' energies are our DFT code's too, as the chemical potentials are. The structures, the spins, the orbitals that decide which states count and the relaxation that follows a capture are VASP's. So are r²SCAN's own gap and band edges above, and the energy by which the perfect crystal traps a carrier, which therefore compares only roughly with the energies here.", "At the level (+1/0) the electron is localised on a single W (one with 1 Cl and 5 O neighbours). Its energy is taken from the orbital that it fills, in the distorted cell with that orbital empty, since r²SCAN would spread it out, and moves with the conduction-band bottom from r²SCAN to HSE06. It isn't known whether the defect can turn negative, since no starting structure put a second electron into the first one's distortion.", "At a charge of +1, it has 1 Mg at 2.29 Å, 2 W at 2.38 to 2.49 Å and 2 O at 2.70 Å, where O had 2 W at 1.90 to 2.14 Å, 1 Mg at 2.05 Å and 1 O at 2.45 Å, and lies 0.4 Å off the site. At a charge of 0 the defect has the localised electron. 70% of its orbital is on one W, with 11% on one O nearby. The W's 5 bonds to O, of 1.78 to 2.12 Å, lengthen by between 0.01 and 0.08 Å, and its bond to Cl, of 2.38 Å, lengthens by 0.02 Å.", "At a charge of 0 the defect can capture a hole from the valence-band top, which frees 3.76 eV. The atoms then move, by 1.7 amu^½ Å in mass-weighted distance, and give 0.83 eV to phonons, so the emission peaks at 2.93 eV. Of that relaxation, 0.30 eV is the correction for the cell's size, mostly for the ions' polarisation beyond it. The motion and its forces are only those within the cell. By the forces that set off that motion, the phonons' mean energy is 84 meV, and so the Huang–Rhys factor is 9.9. That makes the band 0.62 eV wide at half its height in the cold, and 0.65 eV at 300 K. The two states' parabolas cross 2.6 eV up, which is the classical barrier to capture without light. Any error in HSE06's gap passes into these energies. Stiff modes rule the phonons' mean energy, so the Huang–Rhys factor is a lower bound. The hole is taken from its band's edge, though by this method it first traps itself in this crystal, by 0.71 eV, which would lower the zero-phonon line by as much. In our tests in GaN, this method's emission peaks were 0.15 to 0.9 eV too low.", "At a charge of −1 the extra electrons spread widely from each of the search's usual starting structures that settled in PBEsol, whose conduction band lies too low. A DX centre isn't ruled out.", "By this method an electron also traps itself in the perfect crystal, by 0.39 eV, so no more than the rest of its depth binds it to the defect.", "Cl₂ and O₂ are taken as no richer than at 1000 K and 1 bar, and all else is at 0 K. With the Fermi level less than 1.61 eV above the valence-band top its energy is below zero, so it would form until it had pushed the Fermi level back.", "The remaining notes are on the crystal's structure and ground state.", "Only estimates put some other structures of this formula higher, so one may still be lower. They rest partly on a stored DFT result in our DFT code's r²SCAN, and partly on a structure that a learned potential relaxed, and DFT didn't."]}, "run_times": {"this_property": ["Our DFT code, r²SCAN single point, 6 runs: from 5 s (12 atoms, 72 k-points) to 78 s (96 atoms, 1 k-point, spin-polarised) on 4 vCPUs, summing to 4.4 min.", "Our DFT code, HSE06 single point with band energies (12 atoms, 48 k-points, bands at 4 k-points): 36 s on 16 vCPUs (AMD EPYC).", "Our DFT code, r²SCAN single point with band energies, 2 runs (12 atoms, 160 k-points): 8 s (bands at 4 k-points) and 16 s (bands at 18 k-points) on 4 vCPUs.", "Our DFT code, r²SCAN DFPT Γ-point phonons, permittivity and Born charges with their ground state (12 atoms, 72 k-points, further k-points of its own for the field's response): 18 s on 16 vCPUs (AMD EPYC).", "pydefect, finite-size charge corrections, 17 runs: 2 to 3 s each on 4 vCPUs, summing to 44 s.", "Its runs, timed or not, include those on the perfect crystal, and any on an element, but not those behind its hull of competing phases."]}}